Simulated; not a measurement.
{"formula": "Ca4Sb2S", "space_group": "I-42d", "property": "refractive index and optical absorption", "method": {"name": "r²SCAN+rVV10 by independent particles, moved to HSE06's gap, without excitons, local fields, phonons or spin–orbit coupling", "program": "dft", "known_error": "In our tests on 54 crystals with direct gaps over 1.2 eV, it missed the refractive index measured below the gap by 3% on average, while Abbe numbers were about a quarter too high, and absorption near the edge was often only half the measured."}, "notes": ["If p, d or f levels of Sb form a band edge, spin–orbit coupling mixes them, which can brighten a weak or forbidden transition, though not one that parity forbids.", "The onsets share the error of HSE06's gap. In our tests on 150 semiconductors to which it gave 1 to 4 eV, HSE06 missed the measured gap by 0.3 eV on average, and was up to about 1 eV too narrow in ionic ones.", "The remaining notes are on the crystal's structure and ground state.", "The gap in r²SCAN+rVV10 is typically 20 to 30% too narrow, by our tests.", "With spin–orbit coupling a gap in r²SCAN+rVV10 is usually too narrow, so it needn't be nearer the real one than the gap without."], "caution": "Some of these results are doubtful; see the notes after them.", "structure": {"cell": {"a": 9.103, "c": 9.419}, "sites": [["Ca", "16e", 0.071, 0.1903, 0.3041], ["Sb", "8d", 0.3724, 0.25, 0.125], ["S", "4a", 0, 0, 0]], "relaxed_in": "r²SCAN+rVV10", "starting_structure": "a calculated one from the Materials Project"}, "values": {"refractive_index_at_long_wavelengths": 2.85, "electronic_permittivity": 8.11, "refractive_index_at_589_nm": 3.62, "refractive_index_at_589_nm_by_polarisation": {"across c": 3.53, "along c": 3.79}, "birefringence_at_long_wavelengths": 0.087, "birefringence_at_589_nm": 0.255, "abbe_number": null, "onset_of_direct_absorption_at_1_per_μm_eV": 2.03, "onset_above_band_gap_eV": 0.27, "onset_of_direct_absorption_at_10_per_μm_eV": 2.32, "direct_absorption_at_589_nm_per_μm": 2.5, "efficiency_of_an_ideal_solar_cell_0.5_μm_thick_by_direct_absorption_percent": 19.9}, "ground_state": {"method": "r²SCAN+rVV10", "program": "dft", "energy_above_hull_meV_per_atom": 68, "magnetic_order": "none"}, "notes_on_the_results": {"notes": ["Every transition is moved up by 0.29 eV, which makes the least direct gap 1.76 eV, as in HSE06. That is also its band gap.", "The transition across r²SCAN+rVV10's least direct gap, at Γ, is weak: its Kane energy 2|p|²/m is 0.05 eV, as a mean over polarisations (0.08 across c and 0.00 along c). That is summed over the 2 transitions within about 0.03 eV of the lowest. The first transition at that point whose mean Kane energy is 1 eV or more lies 0.27 eV higher.", "The polarisations' onsets lie close together: their spread, from where one reaches 1 per μm to where all do, is 0.07 eV.", "Up to 9 eV, the mean ε₂, smoothed by 0.1 eV, has peaks of 11 at 3.5 eV and 8.9 at 5.3 eV.", "Light of 589 nm lies above the direct gap, so the index there is the real part of a complex one, which we haven't tested and which can change fast with the wavelength. The mean index rises by 0.5123 from 656 to 486 nm, for an Abbe number of 5.1, which doesn't count, since the crystal absorbs at or near those wavelengths.", "Sunlight (AM1.5G) offers 20.6 mA/cm² above the band gap of 1.76 eV, of which a film 500 nm thick on a mirror, with no reflection at its front, absorbs 14.8. With only the radiative loss of a perfect absorber with that gap, a film's efficiency would be 19.9%.", "Spin–orbit coupling, which is left out, narrows the least direct gap by 0.17 eV, and may move the onsets by as much. The absorption at 589 nm could then be much stronger."]}, "run_times": {"this_property": ["HSE06 single point with band energies (14 atoms, 45 k-points, bands at 4 k-points): 52 s on 16 vCPUs (AMD EPYC).", "r²SCAN+rVV10 single point with independent-particle optics (14 atoms, 45 k-points, 186 bands, k·p interpolation between the k-points): 89 s on 4 vCPUs (AMD EPYC).", "r²SCAN+rVV10 single point with independent-particle optics (14 atoms, 45 k-points, 1 k-point for the optics, 62 empty bands): 40 s on 4 vCPUs (AMD EPYC).", "Together these used 22 vCPU-minutes."]}}